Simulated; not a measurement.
{"fragment": "CH2NH", "formula": "CH3N", "face": "C54-TiSi₂(111)", "about": "Part of a network of reactions for the thermal atomic layer deposition of TiSi2 on itself. The slab was cut from the crystal at rev-vdW-DF2's lattice (a = 4.805, b = 8.267, c = 8.541 Å), and is 6.9 Å thick, with its lowest 42% of atoms held and Si outermost. In rev-vdW-DF2 it had the lowest surface energy of 26 endings of 9 low-index faces that aren't polar, each in its smallest cell, at chemical potentials midway between those of the film's equilibria with its two neighbouring solids. In rev-vdW-DF2's tests of this slab with Cl, CO and an adatom, a finer k-mesh than the energies' moved an energy of adsorption by up to 0.01 eV (1.1%), a wider cell (where the site was the same) by 0.006 eV (0.5%), and more held layers by 0.04 eV (3.5%), where the percentages are of those energies' mean size. The film is taken to be this form of the crystal, though it may grow in another, or be amorphous.", "method": "Plane-wave PAW DFT. rev-vdW-DF2 made the structures and vibrations, from starts that learned potentials proposed, and r²SCAN+rVV10, optB88-vdW and RPBE are single points on those structures. optB88-vdW is close kin to rev-vdW-DF2, so their agreement shows little, and RPBE has no dispersion, so it binds large fragments too weakly. A star marks what is adsorbed. Each fragment is alone in its cell on a clean face, where a film that grows is crowded and rough. Energies are electronic, with no zero-point energy unless they say so. The slab is Ti24Si48, with its lowest 30 atoms held, in a cell of 1.36 nm² by 22.5 Å, with a dipole correction. Its k-mesh is 2×2 shifted for structures and 3×3 for energies, which are extrapolated from a Gaussian smearing of 0.2 eV. Each energy had a search for lower electronic states. rev-vdW-DF2's also tested for a magnet, and the other methods have spin only where it found one. Free molecules and solids were relaxed in rev-vdW-DF2 too, in cells and meshes of their own, and each method has one cutoff for them and the slab. Atoms count as bonded within 1.22 times the sum of their covalent radii plus 0.1 Å, and hollows of different stacking aren't told apart. Wavenumbers are with the slab held still, so by the reduced mass the stretch of a bond to one of its atoms is too low, by up to about half where that atom is much the lighter.", "search": "The learned potential PET-MAD relaxed 40 starts, which were made by docking it at random sites. It then tried 16 changes to the lowest. Another learned potential relaxed 96 more starts. DFT relaxed 4 of the proposed structures.", "known_errors": ["Against 9 binding energies of H, O and small molecules on Ru, Rh and Ir, derived from measurements, the mean absolute error was 0.33 eV (29% of the mean size) in rev-vdW-DF2, 0.49 (43%) in r²SCAN+rVV10, 0.33 (29%) in optB88-vdW and 0.29 (25%) in RPBE. In rev-vdW-DF2, all of them were too strong. RPBE's error is mostly that of NH₃ and two alkanes, which it binds too weakly or not at all. In rev-vdW-DF2, 7 differences between them of over 0.2 eV (0.61 on average) were 25% off, and 100% had the right sign. So rev-vdW-DF2 missed our pass mark (0.2 eV and 25%, with differences under 50% off and 85% right in sign). Trends between faces are barely tested. No measured case had a halogen, a precursor or a large ligand, or was on Mo or a compound.", "A random 75 early fragments were searched again, about three times as hard and from another seed. In rev-vdW-DF2 that found a state over 0.1 eV lower (3% of a mean formation energy) in 6 of them, by at most 0.8 eV. The larger ones among them had had about 50 to 65 starts on PET-MAD, where later ones have 112."], "adsorption_energy_eV": {"reaction": "CH2NH(g) → CH2NH*", "rev-vdW-DF2": -1.77, "r²SCAN+rVV10": -1.94, "optB88-vdW": -1.72, "RPBE": -0.98, "range": "0.96 eV, 60% of their mean size (0.22 eV without RPBE)", "signs": "agree"}, "formation_energy_eV": {"reaction": "CH4(g) + NH3(g) → CH2NH* + 2 H2(g)", "rev-vdW-DF2": 0.63, "r²SCAN+rVV10": 0.74, "optB88-vdW": 0.63, "RPBE": 1.48, "range": "0.85 eV, 98% of their mean size (0.11 eV without RPBE)", "signs": "agree"}, "desorption": {"about": "Whole, by detailed balance with an ideal gas, assuming that every collision sticks with no barrier, on 15 sites a nm². It may react sooner. The adsorbate's atoms vibrate harmonically on a rigid slab, with imaginary modes and those under 50 cm⁻¹ raised to that, which understates the entropy of what is loosely bound.", "°C": [200, 300, 400], "rev-vdW-DF2_zero_point_change_on_adsorbing_eV": 0.08, "free_energy_of_adsorption_at_10_Pa_eV": {"rev-vdW-DF2": [-0.42, -0.14, 0.13], "r²SCAN+rVV10": [-0.59, -0.31, -0.05], "optB88-vdW": [-0.36, -0.09, 0.18], "RPBE": [0.37, 0.65, 0.92]}, "log10_rate_constant_per_s": {"rev-vdW-DF2": [-0.3, 2.9, 5.0], "r²SCAN+rVV10": [-2.1, 1.4, 3.8], "optB88-vdW": [0.3, 3.4, 5.5], "RPBE": [8.2, 9.8, 11.0], "range": [10.3, 8.4, 7.2], "range_without_RPBE": [2.4, 2.0, 1.7]}}, "in_rev-vdW-DF2": {"bonded": "C to 1 Si and 1 Ti; N to 1 Si and 1 Ti", "bonds_to_the_slab_Å": {"C1–Si(s)": [2.08], "C1–Ti(s)": [2.5], "N4–Si(s)": [1.79], "N4–Ti(s)": [2.19]}, "own_bonds_Å": {"C1–H2": 1.1, "C1–H3": 1.1, "C1–N4": 1.47, "N4–H5": 1.02}, "bader_charge_e": -1.23, "bader_charges_e": {"C1": -0.22, "H2": 0.05, "H3": 0.04, "N4": -1.48, "H5": 0.4}, "work_function_eV": {"clean": 4.68, "with_it": 4.24}, "d_band_centre_of_the_bonded_atoms_when_clean_eV": 1.13, "largest_move_of_a_slab_atom_Å": 0.37, "wavenumbers_cm-1": "166 254 318 434 550 592 676 953 1065 1138 1243 1398 2906 3018 3398", "poses_and_their_eV_above_it_on_the_structures_mesh": [["C to 1 Si and 1 Ti; N to 1 Si and 1 Ti", 0.0], ["C to 1 Si; N to 1 Si and 1 Ti", 0.17], ["C to 1 Si; N to 1 Si and 1 Ti", 0.42]], "structure_Å": "C1 0.00 0.00 1.20; H2 0.21 -0.96 1.71; H3 0.45 0.83 1.76; N4 -1.44 0.20 1.01; H5 -1.89 0.83 1.68; Ti(s) -0.83 1.03 -0.93; Si(s) 1.04 -0.54 -0.53; Si(s) -2.36 -0.98 0.03"}, "run_times": ["a search for a fragment's poses with the learned potential PET-MAD (77 atoms): 188 s on 16 vCPUs (AMD EPYC).", "relaxations with a learned potential, and not DFT (77 atoms): 23 s on one shared H100.", "rev-vdW-DF2 relaxation of a slab, 5 runs (72 to 77 atoms): 25 to 79 s each on 16 vCPUs (AMD EPYC).", "rev-vdW-DF2 single point on a slab, with a search for lower electronic states, 3 runs (72 to 77 atoms): 15 to 289 s each on 16 vCPUs (AMD EPYC).", "r²SCAN+rVV10 single point on a slab, with a search for lower electronic states, 2 runs (72 to 77 atoms): 68 to 137 s each on 16 vCPUs (AMD EPYC).", "optB88-vdW single point on a slab, with a search for lower electronic states, 2 runs (72 to 77 atoms): 23 to 56 s each on 16 vCPUs (AMD EPYC).", "RPBE single point on a slab, with a search for lower electronic states, 2 runs (72 to 77 atoms): 31 to 40 s each on 16 vCPUs (AMD EPYC).", "rev-vdW-DF2 force constants of an adsorbate by finite differences in the DFT code (77 atoms): 401 s on 16 vCPUs (AMD EPYC)."]}